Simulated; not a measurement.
{"formula": "MgZn3S4", "space_group": "P-43m", "property": "point defect", "of": {"defect": "S vacancy"}, "method": {"name": "DD-RSH-CAM supercell at one k-point, with the atoms held where r²SCAN left them after a search in PBEsol, and corrected for its size", "program": "VASP 6.6.1, with our DFT code for the band gap and the permittivities, and pydefect 0.10.1 for the correction", "known_error": "Seven anion vacancies' levels were 0.2 eV from measured ones on average."}, "notes": ["The remaining notes are on the crystal's structure and ground state.", "The gap in r²SCAN is typically 20 to 30% too narrow, by our tests."], "caution": "Some of these results are doubtful; see the notes after them.", "structure": {"cell": {"a": 5.458}, "sites": [["Mg", "1a", 0, 0, 0], ["Zn", "3c", 0, 0.5, 0.5], ["S", "4e", 0.2562, 0.2562, 0.2562]], "relaxed_in": "r²SCAN", "starting_structure": "a calculated one from the Materials Project"}, "values": {"host_band_gap_eV": 4.37, "stable_charges": [2, 0, -1, -2], "transition_levels": [{"charges": "+2/0", "above_valence_band_eV": 2.3, "below_conduction_band_eV": 2.07}, {"charges": "0/-1", "above_valence_band_eV": 3.85, "below_conduction_band_eV": 0.52}, {"charges": "-1/-2", "above_valence_band_eV": 4.18, "below_conduction_band_eV": 0.18}]}, "ground_state": {"method": "r²SCAN", "program": "our DFT code", "energy_above_hull_meV_per_atom": 19, "magnetic_order": "none"}, "notes_on_the_results": {"notes": ["Charges from +2 to −4 were calculated, in a supercell of 48 atoms whose images lie 9.5 Å apart. There, at one mean-value k-point, away from Γ, VASP relaxed 19 defect structures with PBEsol, and then, with r²SCAN, the best at each charge that the defect held. A relaxation stops, often at its first step in the second functional, once it is predicted to gain under 4 meV more in the first or 8 meV in the second, and that gain is counted. One that runs out of steps may have up to 50 meV left. The size correction (after Kumagai and Oba) uses a static permittivity of 8.0.", "VASP then ran DD-RSH-CAM on six of the defect's structures and on the perfect cell, with the atoms held. Those are the states that were stable in r²SCAN or might become so, and the hybrid hasn't tested any other charge. The valence-band top is the perfect cell's highest level, moved by r²SCAN's step from its k-point to the true top, and the gap of 4.4 eV is DD-RSH-CAM's by our DFT code. DD-RSH-CAM's share of exact exchange falls from 100% at short range to 20% at long range, which is the inverse of the crystal's electronic permittivity, and is half way between at 0.4 Å.", "As the Fermi level rises through the gap, the defect's charge goes from +2 to 0, then −1, then −2. (+2/0) lies 2.30 eV above the valence-band top and 2.07 eV below the conduction-band bottom. It takes more than one electron at once (negative U), and there the charge +1 lies 0.25 eV higher. (0/−1) lies 3.85 eV above the valence-band top and 0.52 eV below the conduction-band bottom. (−1/−2) lies 4.18 eV above the valence-band top and 0.18 eV below the conduction-band bottom.", "Counting from the valence-band top, the study from r²SCAN's energies, in HSE06's gap of 3.6 eV, has (+2/0) at 1.89 eV; (0/−1) at 3.07 eV; (−1/−2) at 3.46 eV. That puts (+2/0) 1.68 eV, (0/−1) 0.50 eV and (−1/−2) 0.11 eV below HSE06's conduction-band bottom.", "At a charge of +2, its 3 nearest Zn (at first 2.34 Å away) move about 0.6 Å outwards, and its nearest Mg (at first 2.42 Å away) moves about 0.5 Å outwards. At a charge of 0, its 3 nearest Zn (at first 2.34 Å away) move about 0.3 Å inwards, and its nearest Mg (at first 2.42 Å away) moves about 0.3 Å inwards. At a charge of −1, with one unpaired electron and 47% of the atoms' spin on two Zn, its 3 nearest Zn (at first 2.34 Å away) move by 0.3 to 0.6 Å inwards, and its nearest Mg (at first 2.42 Å away) moves about 0.45 Å inwards. At a charge of −2, its 3 nearest Zn (at first 2.34 Å away) move by 0.3 to 0.6 Å inwards, and its nearest Mg (at first 2.42 Å away) moves about 0.5 Å inwards.", "That near the conduction-band bottom, and at so high a charge, (−1/−2) may not lie in the gap at all, given the error of the correction for the cell's size."]}, "run_times": {"this_property": ["Our DFT code, r²SCAN DFPT permittivity and Born charges with their ground state (8 atoms, 5×5×5 k-mesh, further k-points of its own for the field's response): 17 s on 4 vCPUs (AMD EPYC).", "Our DFT code, RPA@r²SCAN dielectric matrix at one q-point with its ground state (8 atoms, 4 k-points, 678 empty bands, 150 eV screening cutoff): 6 s on 16 vCPUs (AMD EPYC).", "Our DFT code, DD-RSH-CAM single point (8 atoms, 54 k-points): 16 s on 16 vCPUs (AMD EPYC).", "Our DFT code, DD-RSH-CAM's screened stand-in single point with band energies (8 atoms, 54 k-points, bands at 1 k-point): 13 s on 16 vCPUs (AMD EPYC).", "Our DFT code, r²SCAN single point (8 atoms, 54 k-points): 6 s on 4 vCPUs (AMD EPYC).", "Our DFT code, HSE06 single point with band energies (8 atoms, 54 k-points, bands at 1 k-point): 13 s on 16 vCPUs (AMD EPYC).", "Our DFT code, r²SCAN single point with band energies (8 atoms, 108 k-points, bands at 4 k-points): 4 s on 4 vCPUs (AMD EPYC).", "Our DFT code, r²SCAN DFPT Γ-point phonons, permittivity and Born charges with their ground state (8 atoms, 5×5×5 k-mesh, further k-points of its own for the field's response): 27 s on 16 vCPUs (Intel Xeon).", "pydefect, finite-size charge corrections, 27 runs: 2 to 3 s each on 4 vCPUs, summing to 63 s.", "Its runs, timed or not, include those on the perfect crystal, and the semilocal search for the defect's structures."]}}